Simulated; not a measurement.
{"material": "amorphous SiO₂/largely crystalline HfO₂ with an oxide layer of 50% Gd and 50% Zr", "family": "dipole layers between amorphous silica and largely crystalline hafnia", "design": {"dopant": "Gd", "codopant": "Zr", "share": 50}, "added_cations_1e14_per_cm2": {"Gd": 3.63, "Zr": 3.63}, "method": "Learned potentials made this structure. NEP89 quenched the two films, and PET-MAD relaxed them, and then, with every mass set to 25 u, melted the middle of the stack at 5000 K, held it at 3200 K for 4.5 ps, cooled it to 1400 K in 9 ps and then to 100 K, and relaxed it. r²SCAN in VASP at 420 eV (PAW, Γ point, dipole correction) then relaxed it for up to 12 steps, towards 0.12 eV/Å. Atoms tagged 0 stayed where the potentials put them, and those tagged 2 moved as one body. A threshold shift is the vacuum step of a blank, which is the same stack with a layer of HfO₂, less this stack's. The learned potential is poor for open 4f shells, so it melted Y in place of Gd, and only the DFT relaxation tells the two apart. There Gd is trivalent, with its 4f electrons held in the core, so their levels are left out of the gap. Our DFT code has no PAW file of Eu, Gd or Yb with 4f in the core, so VASP calculated these cells. The undoped ones are our DFT code's.", "check_against_measurements": "This method missed its check: for six elements, differences between mean shifts were 0.32 V off, where 0.25 was allowed and predicting no change gives 0.44. That supports a large change's direction, and not its size. The other quantities are unchecked. Measured with Gd alone, in other stacks: about −0.35 V from a cap of unknown dose, though +0.11 V without the gate's silicon overlayer (Caraveo-Frescas et al., Applied Physics Letters, 2012). No measured shift was compared for Zr.", "limits": "There is no silicon channel, gate metal or fixed charge, and the layer was put at the interface by hand. The potentials have no explicit long-range electrostatics. PET-MAD's energies favour large dipoles more than r²SCAN's do, so it probably exaggerates differences between layers. The slab's free faces can set its gap. The melt's height is fixed by an assumed volume for each oxide, which the added thickness mostly repeats.", "note": "This is one small glass. Its step scatters from glass to glass by 0.6 to 1.2 V, depending on the layer, so only the mean of many is a prediction. A state's shares are of its weight inside VASP's PAW spheres, and another division would give other shares.", "zero_of_the_shifts": "The blank only adds HfO₂ to HfO₂, which should shift nothing, yet its vacuum step lies 0.26 ± 0.05 V from that of the stack with no layer, for an unknown cause. So the zero of these shifts is unsure by about that much, and those from the blank were mostly more negative than the measured ones. This layer's mean shift is negative from the blank and positive from the stack with no layer, so the calculation doesn't show which way it moves a threshold.", "threshold_shift_of_all_cells_V": {"mean": -0.202, "standard_error": 0.063, "cells": 128, "mean_from_the_stack_with_no_layer": 0.063}, "r2SCAN": {"vacuum_step_hafnia_less_silica_eV": -1.779, "slab_gap_eV": 4.402, "highest_filled_state_shares": {"Si": 0.01, "O": 0.94, "Hf": 0.0, "Gd": 0.05, "Zr": 0.0}, "lowest_empty_state_shares": {"Si": 0.0, "O": 0.15, "Hf": 0.83, "Gd": 0.01, "Zr": 0.01}, "threshold_shift_V": 0.253, "largest_force_left_eV_per_angstrom": 0.092, "dopants": {"Gd": {"effective_coordination_number": 5.24, "oxygen_bond_angstrom": 2.276, "share_of_its_oxygens_on_Si": 0.43, "share_of_its_oxygens_on_Hf": 0.52}, "Zr": {"effective_coordination_number": 5.08, "oxygen_bond_angstrom": 2.066, "share_of_its_oxygens_on_Si": 0.53, "share_of_its_oxygens_on_Hf": 0.42}}, "Si_O_Si_bridges": 40, "oxygens_on_one_Si": 16, "O_O_bonds": 0}, "structure_from_the_learned_potentials": {"cell_angstrom": [10.5, 10.5, 29.0], "elements": "Si Si O O Si O Si O Si Si O O O O O O Si O O Si O O Si O O O O O Si O O O O Si O O Si Si O O Si O Si Si O O Si Si O O O O O O Si O O O O O O O Si O O Si O Si Si O O Si O O O Hf Hf O Hf Hf O Hf Hf O O O O O O Hf O O O O O O O O O Hf Hf O O O Hf Hf O O O Hf O O O O Hf O Hf O O Hf Hf O Hf Hf Hf Hf O O O O O Hf O Hf O O O O O Hf O O O Hf Gd Zr Gd O O O O O O O Zr O Gd O O Gd Zr Zr O O O O", "tags": "1010111100011110001000011011000000011001111000111010100111000110000100011122122211121221221112212221211211121222212111221211212111222211212111221111111111111111111111", "positions_angstrom": [[9.522, 4.302, 13.502], [3.743, 7.962, 6.061], [4.829, 6.809, 14.956], [6.683, 7.696, 7.956], [8.705, 7.03, 12.843], [1.27, 7.767, 9.444], [6.448, 8.331, 11.066], [2.683, 5.598, 9.047], [7.82, 4.75, 7.114], [2.595, 2.684, 7.39], [5.491, 1.182, 6.227], [4.41, 0.525, 10.698], [4.7, 4.791, 13.01], [9.908, 2.884, 12.818], [6.417, 9.584, 10.016], [7.615, 5.301, 8.632], [2.109, 6.927, 8.37], [10.08, 1.79, 8.226], [6.066, 6.925, 10.316], [6.416, 6.373, 8.84], [4.412, 10.348, 8.189], [3.906, 3.559, 7.709], [4.159, 0.345, 6.653], [7.14, 2.415, 16.481], [7.868, 7.896, 11.766], [9.396, 4.462, 6.95], [2.525, 3.284, 12.196], [4.355, 9.822, 15.314], [6.806, 7.455, 6.344], [1.114, 6.364, 7.238], [6.284, 1.548, 8.724], [2.072, 2.208, 8.826], [2.573, 7.153, 5.208], [4.028, 4.717, 8.83], [5.128, 5.672, 8.177], [0.466, 1.549, 10.718], [0.091, 8.848, 9.124], [6.64, 1.864, 7.158], [7.368, 5.939, 6.088], [1.85, 9.512, 16.351], [7.459, 3.944, 15.907], [0.264, 5.076, 14.123], [10.322, 9.324, 11.996], [9.496, 8.738, 6.416], [3.752, 9.564, 5.761], [1.523, 3.654, 6.717], [3.356, 3.266, 16.359], [0.779, 1.293, 9.186], [4.249, 4.33, 10.427], [0.493, 5.216, 5.021], [8.771, 5.419, 12.558], [6.892, 3.44, 6.881], [8.528, 3.653, 14.69], [9.544, 8.254, 7.977], [1.056, 6.641, 5.646], [10.286, 7.713, 12.722], [9.789, 9.067, 10.491], [0.926, 10.207, 8.804], [3.296, 7.754, 7.625], [2.926, 1.389, 6.5], [8.011, 1.134, 6.761], [1.323, 9.914, 12.0], [3.498, 4.542, 11.885], [10.473, 7.84, 5.464], [5.292, 7.533, 5.728], [9.605, 1.288, 6.732], [10.063, 10.273, 6.351], [5.39, 0.298, 9.446], [0.107, 3.94, 6.013], [7.954, 8.522, 5.874], [10.096, 2.412, 5.624], [4.828, 5.205, 14.571], [0.615, 1.124, 14.452], [2.975, 0.929, 13.473], [1.922, 4.067, 22.162], [8.641, 0.566, 23.544], [6.997, 2.239, 18.645], [4.64, 7.572, 21.969], [3.395, 0.568, 23.554], [6.056, 2.318, 22.443], [8.274, 7.579, 18.306], [1.759, 9.39, 18.523], [1.755, 2.266, 18.615], [9.892, 4.07, 21.958], [0.557, 2.303, 20.329], [9.891, 0.569, 21.962], [4.691, 2.321, 23.92], [5.646, 0.695, 18.215], [4.64, 0.572, 21.966], [0.808, 5.818, 22.444], [0.537, 7.708, 18.314], [3.308, 5.791, 19.663], [8.552, 5.65, 19.885], [9.889, 7.569, 21.959], [1.921, 7.57, 22.164], [6.934, 0.348, 14.433], [9.939, 2.321, 23.918], [7.499, 9.319, 23.968], [7.498, 5.814, 23.973], [7.094, 9.219, 18.587], [6.055, 9.318, 22.446], [3.258, 2.398, 20.03], [2.992, 0.614, 18.235], [2.248, 2.318, 23.979], [9.71, 7.573, 19.817], [9.619, 0.543, 19.837], [3.175, 7.816, 17.9], [2.249, 9.319, 23.978], [0.54, 9.371, 20.275], [3.393, 7.568, 23.556], [7.17, 0.568, 22.152], [4.641, 4.076, 21.968], [1.92, 0.568, 22.166], [5.765, 9.364, 20.21], [0.808, 2.318, 22.447], [5.793, 2.232, 20.304], [7.065, 5.904, 18.586], [5.784, 5.822, 20.332], [9.94, 9.314, 23.918], [8.644, 7.564, 23.545], [9.921, 4.147, 19.911], [7.497, 2.316, 23.967], [4.336, 0.564, 19.829], [4.367, 7.552, 19.785], [0.807, 9.317, 22.447], [3.248, 8.074, 15.812], [7.171, 4.068, 22.153], [8.023, 4.871, 17.077], [0.611, 4.002, 18.309], [5.978, 4.064, 18.467], [7.167, 7.566, 22.16], [3.393, 4.068, 23.555], [9.939, 5.815, 23.915], [8.644, 4.065, 23.543], [3.57, 4.484, 15.338], [1.905, 2.492, 16.388], [4.69, 5.819, 23.93], [8.595, 2.574, 19.758], [2.247, 5.819, 23.975], [4.457, 4.113, 19.826], [3.228, 9.288, 19.999], [0.556, 5.871, 20.298], [4.692, 9.321, 23.924], [6.053, 5.816, 22.451], [6.429, 8.532, 14.468], [2.378, 0.698, 15.374], [3.53, 9.765, 12.234], [8.55, 9.284, 20.114], [1.925, 6.563, 15.723], [9.31, 10.235, 12.812], [0.478, 0.62, 18.344], [3.341, 3.82, 17.892], [6.68, 9.335, 16.572], [5.477, 8.624, 12.35], [1.491, 6.614, 13.673], [4.256, 1.998, 15.901], [1.758, 5.922, 18.03], [2.606, 8.292, 13.855], [6.16, 4.557, 15.194], [8.932, 1.271, 14.169], [1.273, 1.776, 12.502], [5.817, 0.611, 16.046], [8.154, 0.517, 18.38], [5.764, 7.468, 18.359], [2.547, 5.858, 12.187], [8.12, 7.299, 14.297]]}, "structure_after_r2SCAN": {"cell_angstrom": [10.5, 10.5, 29.0], "elements": "Si Si O O Si O Si O Si Si O O O O O O Si O O Si O O Si O O O O O Si O O O O Si O O Si Si O O Si O Si Si O O Si Si O O O O O O Si O O O O O O O Si O O Si O Si Si O O Si O O O Hf Hf O Hf Hf O Hf Hf O O O O O O Hf O O O O O O O O O Hf Hf O O O Hf Hf O O O Hf O O O O Hf O Hf O O Hf Hf O Hf Hf Hf Hf O O O O O Hf O Hf O O O O O Hf O O O Hf Gd Zr Gd O O O O O O O Zr O Gd O O Gd Zr Zr O O O O", "tags": "1010111100011110001000011011000000011001111000111010100111000110000100011122122211121221221112212221211211121222212111221211212111222211212111221111111111111111111111", "positions_angstrom": [[9.62, 4.416, 13.385], [3.743, 7.962, 6.061], [4.93, 7.003, 14.834], [6.683, 7.696, 7.956], [8.796, 7.088, 12.788], [1.267, 7.775, 9.44], [6.469, 8.361, 11.027], [2.683, 5.598, 9.052], [7.82, 4.75, 7.114], [2.595, 2.684, 7.39], [5.491, 1.182, 6.227], [4.458, 0.615, 10.673], [4.82, 4.93, 12.907], [9.983, 2.981, 12.737], [6.43, 9.596, 9.966], [7.615, 5.301, 8.632], [2.109, 6.927, 8.37], [10.08, 1.79, 8.226], [6.108, 6.933, 10.322], [6.416, 6.373, 8.84], [4.412, 10.348, 8.189], [3.906, 3.559, 7.709], [4.159, 0.345, 6.653], [7.237, 2.598, 16.324], [7.876, 7.985, 11.798], [9.396, 4.462, 6.95], [2.57, 3.417, 12.187], [4.415, 9.985, 15.22], [6.806, 7.455, 6.344], [1.114, 6.364, 7.238], [6.284, 1.548, 8.724], [2.072, 2.208, 8.826], [2.573, 7.153, 5.208], [4.028, 4.717, 8.83], [5.128, 5.672, 8.177], [0.464, 1.578, 10.707], [0.096, 8.862, 9.118], [6.64, 1.864, 7.158], [7.368, 5.939, 6.088], [1.935, 9.657, 16.233], [7.548, 4.138, 15.776], [0.356, 5.172, 14.038], [10.347, 9.414, 11.99], [9.496, 8.738, 6.416], [3.752, 9.564, 5.761], [1.523, 3.654, 6.717], [3.437, 3.488, 16.208], [0.78, 1.297, 9.181], [4.304, 4.349, 10.405], [0.493, 5.216, 5.021], [8.894, 5.506, 12.398], [6.892, 3.44, 6.881], [8.593, 3.833, 14.556], [9.544, 8.254, 7.977], [1.056, 6.641, 5.646], [10.349, 7.797, 12.666], [9.803, 9.138, 10.484], [0.94, 10.215, 8.787], [3.296, 7.754, 7.625], [2.926, 1.389, 6.5], [8.011, 1.134, 6.761], [1.334, 10.022, 12.009], [3.572, 4.646, 11.848], [10.473, 7.84, 5.464], [5.292, 7.533, 5.728], [9.605, 1.288, 6.732], [10.063, 10.273, 6.351], [5.404, 0.315, 9.424], [0.107, 3.94, 6.013], [7.954, 8.522, 5.874], [10.096, 2.412, 5.624], [4.929, 5.404, 14.449], [0.684, 1.256, 14.402], [3.041, 1.078, 13.426], [2.015, 4.296, 21.955], [8.735, 0.795, 23.336], [7.085, 2.442, 18.468], [4.734, 7.8, 21.761], [3.488, 0.797, 23.346], [6.149, 2.546, 22.236], [8.36, 7.795, 18.145], [1.855, 9.599, 18.363], [1.844, 2.478, 18.45], [9.986, 4.299, 21.75], [0.65, 2.521, 20.146], [9.985, 0.798, 21.754], [4.784, 2.55, 23.712], [5.751, 0.89, 18.047], [4.734, 0.801, 21.758], [0.902, 6.047, 22.236], [0.62, 7.952, 18.16], [3.437, 6.009, 19.517], [8.654, 5.87, 19.691], [9.983, 7.798, 21.751], [2.015, 7.799, 21.956], [6.915, 0.551, 14.226], [10.033, 2.55, 23.71], [7.593, 9.548, 23.76], [7.592, 6.043, 23.765], [7.199, 9.444, 18.408], [6.149, 9.547, 22.238], [3.362, 2.609, 19.842], [3.086, 0.829, 18.037], [2.342, 2.547, 23.772], [9.791, 7.795, 19.631], [9.721, 0.77, 19.645], [3.277, 8.025, 17.774], [2.343, 9.548, 23.771], [0.638, 9.613, 20.098], [3.487, 7.797, 23.348], [7.264, 0.797, 21.945], [4.734, 4.304, 21.761], [2.014, 0.797, 21.958], [5.866, 9.58, 20.023], [0.902, 2.547, 22.24], [5.889, 2.446, 20.115], [7.161, 6.127, 18.413], [5.9, 6.057, 20.134], [10.034, 9.543, 23.711], [8.738, 7.793, 23.337], [9.992, 4.356, 19.724], [7.591, 2.544, 23.759], [4.43, 0.782, 19.637], [4.474, 7.779, 19.591], [0.901, 9.546, 22.239], [3.341, 8.239, 15.688], [7.265, 4.297, 21.946], [8.132, 5.05, 16.949], [0.691, 4.18, 18.149], [6.084, 4.273, 18.302], [7.261, 7.795, 21.952], [3.487, 4.297, 23.347], [10.033, 6.044, 23.708], [8.737, 4.294, 23.335], [3.64, 4.704, 15.184], [1.984, 2.723, 16.248], [4.784, 6.048, 23.722], [8.688, 2.796, 19.56], [2.341, 6.048, 23.767], [4.559, 4.326, 19.64], [3.335, 9.519, 19.821], [0.644, 6.082, 20.098], [4.786, 9.55, 23.717], [6.147, 6.045, 22.244], [6.625, 8.688, 14.306], [2.456, 0.877, 15.324], [3.575, 9.863, 12.206], [8.658, 9.513, 19.913], [2.018, 6.728, 15.639], [9.31, 10.255, 12.857], [0.581, 0.841, 18.162], [3.443, 4.042, 17.742], [6.854, 9.575, 16.393], [5.493, 8.68, 12.288], [1.568, 6.72, 13.607], [4.346, 2.222, 15.772], [1.839, 6.118, 17.901], [2.662, 8.403, 13.783], [6.24, 4.76, 15.106], [8.977, 1.416, 14.135], [1.332, 1.891, 12.454], [5.867, 0.798, 15.867], [8.254, 0.742, 18.214], [5.864, 7.694, 18.158], [2.649, 5.985, 12.121], [8.24, 7.279, 14.266]]}, "run_times": ["melt and quench of 2 cells with the learned potential PET-MAD, 64 runs (166 atoms): 2,068 to 4,930 s each on 4 vCPUs (AMD EPYC, Intel Xeon).", "r²SCAN relaxation in VASP, 128 runs (166 atoms): 1,004 to 11,550 s each on 16 vCPUs (AMD EPYC, Intel Xeon).", "HSE06 single point in VASP, 4 runs (166 atoms): 1,607 to 2,056 s each on 16 vCPUs (AMD EPYC, Intel Xeon)."]}